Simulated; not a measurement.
{"formula": "ZrN", "space_group": "Fm-3m", "property": "relaxed structure and ground state", "method": {"name": "PBE0", "program": "dft", "in_general": "The crystal is relaxed with density functional theory in a plane-wave PAW code, using PBE0, a hybrid functional with a quarter of exact exchange, with spin. DFT starts from a learned potential's guess (PET-MAD or PET-OMat) where that lies near the starting structure, and from the starting structure too where the guess goes far. A few collinear magnetic orders are tried wherever a moment survives, and the relaxation keeps the starting symmetry unless such an order lowers it. All this is at 0 K, for perfectly ordered crystals, without zero-point energy, spin–orbit coupling, a Hubbard U or long-range dispersion forces. Here r²SCAN relaxes each crystal first and searches its magnetic orders. PBE0 then relaxes it again on a coarser k-mesh, and its energy is corrected to the usual mesh by the change that r²SCAN shows between the two. In HSE06, where we tested it, that leaves an error of about 2 meV per atom in an insulator, and up to 20 in a metal. Where both functionals give a crystal no moments and a gap of over 0.15 eV, and r²SCAN shows that the coarser mesh displaces its structure, that is corrected in the same way."}, "notes": ["PBE0 began from r²SCAN's result, and ran on a coarser k-mesh. Its energy is corrected to the usual mesh by the change that r²SCAN shows between the two, which in a metal leaves it uncertain by 5 to 20 meV per atom."], "structure": {"cell": {"a": 4.562}, "sites": [["Zr", "4a", 0, 0, 0], ["N", "4b", 0.5, 0.5, 0.5]], "relaxed_in": "PBE0", "starting_structure": "a measured one from the Crystallography Open Database", "before_relaxation": {"space_group": "Fm-3m", "cell": {"a": 4.578}, "sites": [["Zr", "4a", 0, 0, 0], ["N", "4b", 0.5, 0.5, 0.5]]}}, "values": {"volume_Å3_per_atom": 11.87, "density_g_per_cm3": 7.36, "formation_energy_eV_per_atom": -1.833, "band_gap_eV": 0.0, "magnetic_order": "none"}, "measured": ["Measured at an unlisted temperature: a = 4.578 Å (Monatshefte für Chemie 106, 1137, 1975; COD 1538058). The relaxed volume is 1.0% smaller."], "notes_on_the_results": {"notes": ["Relaxed ZrN: space group Fm-3m, 2 atoms in the primitive cell, 11.87 Å³ per atom, 7.36 g/cm³", "Neighbours: Zr has 6 N at 2.28 Å and 12 Zr at 3.23 Å [ZrN₆ octahedron]. N has 6 Zr at 2.28 Å.", "Formation energy: −1.833 eV per atom, from hcp Zr (space group P6_3/mmc) and N₂ molecules.", "Magnetism: no moments. No lower state with moments came from a search in r²SCAN. PBE0 wasn't started with opposed spins, with which it often opens a gap in a salt whose d levels are partly filled. So such a state may lie lower.", "r²SCAN had relaxed the crystal to 12.06 Å³ per atom.", "Band gap (PBE0): none, so it is a metal."]}, "run_times": {"this_calculation": ["r²SCAN single point, 6 runs (2 atoms): from 1 s (13×13×13 k-mesh, light settings) to 3 s (13×13×13 k-mesh, spin-polarised, light settings) on 4 vCPUs (AMD EPYC), summing to 11 s.", "r²SCAN relaxation, 2 runs (2 atoms, 4 steps): 5 s (15×15×15 k-mesh) and 6 s (20×20×20 k-mesh) on 4 vCPUs (AMD EPYC).", "r²SCAN+U single point, 5 runs (2 atoms): from 2 s (7×7×7 k-mesh, spin-polarised) to 5 s (13×13×13 k-mesh, spin-polarised, light settings) on 4 vCPUs, summing to 15 s.", "PBE0 relaxation (2 atoms, 12×12×12 k-mesh, 4 steps): 55 s on 16 vCPUs (AMD EPYC).", "Together these used 17 vCPU-minutes."]}}